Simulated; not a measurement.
{"formula": "Ba2Cu3RhF12", "space_group": "R-3m", "property": "a calculation that gave no result", "of": {"calculation": "the phonons' Boltzmann equation", "settings": {"functional": "r2SCAN", "temperature": 300, "grain": 100}}, "method": {"name": "the phonons' Boltzmann equation, for the crystal as relaxed in r²SCAN", "program": "dft"}, "notes": ["The remaining notes are on the crystal's structure and ground state.", "Without a U, r²SCAN can turn an insulating oxide or halide with moments into a metal.", "r²SCAN can give a metal moments that are too large, or that the real one lacks, and can choose the wrong order."], "caution": "The crystal's structure or ground state is in some doubt; see the notes after the results.", "structure": {"cell": {"a": 5.829, "c": 26.628}, "sites": [["Ba", "6c", 0, 0, 0.3835], ["Cu", "9d", 0.5, 0, 0.5], ["Rh", "3a", 0, 0, 0], ["F", "18h", 0.1578, 0.8422, 0.2044], ["F", "18h", 0.1663, 0.8337, 0.961]], "relaxed_in": "r²SCAN", "starting_structure": "a calculated one from the Alexandria database"}, "ground_state": {"method": "r²SCAN", "program": "dft", "energy_above_hull_meV_per_atom": 109, "magnetic_order": "ferromagnetic", "kind_of_order_is_decided_in_this_method": false}, "notes_on_the_results": {"notes": ["The conductivity isn't settled, since in 1 of the first 2 pairs of displaced supercells the electrons settled with other magnetic moments than the crystal's at rest. The supercells have other k-points and another smearing than the ground state, which can change a metal's moments too.", "The remaining notes are on the crystal's structure and ground state.", "The magnetic order is undecided, since the lowest states are too close to rank with confidence.", "The ground state's Fermi level lies less than 0.1 eV above a gap of about 0.8 eV, with 1 electron between them for every 18 atoms, and about 0.4 eV below a gap of about 1.6 eV, with 2 holes between them for every 18 atoms."]}, "run_times": {"this_calculation": ["Drawing of randomly displaced supercells: 1 s on 4 vCPUs (AMD EPYC).", "r²SCAN single point, 4 runs (spin-polarised): from 67 s (54 atoms, 3×3×3 k-mesh) to 2.5 min (90 atoms, 15 k-points) on 16 vCPUs, summing to 7.1 min.", "Together these used 1.9 vCPU-hours."]}}